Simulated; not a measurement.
{"formula": "HfSnS3", "space_group": "Pnma", "property": "point defect", "of": {"defect": "S vacancy", "site": ["S", "4c", 0.2691, 0.25, 0.2158]}, "method": {"name": "HSE06 supercell at one k-point, with the atoms held where r²SCAN+rVV10 left them after a search in PBEsol, and corrected for its size", "program": "VASP 6.6.1, with our DFT code for the band gap and the permittivities, and pydefect 0.10.1 for the correction", "known_error": "Seven anion vacancies' levels were 0.5 eV from measured ones on average."}, "notes": ["Charges from +2 to 0 were calculated, in a supercell of 60 atoms whose images lie 9.9 Å apart. There, at one mean-value k-point, away from Γ, VASP relaxed nine defect structures with PBEsol, and then, with r²SCAN+rVV10, the best at each charge that the defect held. A relaxation stops, often at its first step in the second functional, once it is predicted to gain under 4 meV more in the first or 8 meV in the second, and that gain is counted. One that runs out of steps may have up to 50 meV left. The size correction (after Kumagai and Oba) uses a static permittivity of 15 to 28 by axis. Of three sites it is on the one that is lowest at a charge of +2, by 0.19 and 0.42 eV in PBEsol. Its other charges were started only there, and on another site its levels may differ.", "VASP then ran HSE06 on three of the defect's structures and on the perfect cell, with the atoms held. Those are the states that were stable in r²SCAN or might become so, and the hybrid hasn't tested any other charge. The valence-band top is the perfect cell's highest level, moved by r²SCAN's step from its k-point to the true top, and the gap of 1.7 eV is HSE06's by our DFT code. These values leave out spin–orbit coupling, which hardly changes the ground state's gap.", "The remaining notes are on the crystal's structure and ground state.", "The gap in r²SCAN+rVV10 is typically 20 to 30% too narrow, by our tests."], "caution": "Some of these results are doubtful; see the notes after them.", "values": {"host_band_gap_eV": 1.67, "stable_charges": [2, 1, 0], "further_charges_may_be_stable": true, "transition_levels": [{"charges": "+2/+1", "above_valence_band_eV": 0.8, "below_conduction_band_eV": 0.87}, {"charges": "+1/0", "above_valence_band_eV": 1.03, "below_conduction_band_eV": 0.64}]}, "structure": {"cell": {"a": 9.232, "b": 3.694, "c": 13.888}, "sites": [["Hf", "4c", 0.1604, 0.25, 0.0498], ["Sn", "4c", 0.0439, 0.25, 0.6712], ["S", "4c", 0.0142, 0.25, 0.8933], ["S", "4c", 0.1723, 0.25, 0.4942], ["S", "4c", 0.2691, 0.25, 0.2158]], "relaxed_in": "r²SCAN+rVV10", "starting_structure": "a measured one from the Crystallography Open Database"}, "ground_state": {"method": "r²SCAN+rVV10", "program": "our DFT code", "energy_above_hull_meV_per_atom": 0, "magnetic_order": "none"}, "notes_on_the_results": {"notes": ["As the Fermi level rises through the gap, the defect's charge goes from +2 to +1, then 0. (+2/+1) lies 0.80 eV above the valence-band top and 0.87 eV below the conduction-band bottom. (+1/0) lies 1.03 eV above the valence-band top and 0.64 eV below the conduction-band bottom. No negative state was found to be stable in the gap.", "Counting from the valence-band top, the study from r²SCAN+rVV10's energies, in the same gap, has (+2/+1) at 0.67 eV; (+1/0) at 0.95 eV.", "At a charge of +2, its nearest Hf (at first 2.51 Å away) moves about 0.35 Å outwards, and its 2 nearest Sn (at first 2.60 Å away) move about 0.5 Å outwards. At a charge of +1, with one unpaired electron and 66% of the atoms' spin on two Sn, its nearest Hf (at first 2.51 Å away) moves about 0.3 Å outwards, and its 2 nearest Sn (at first 2.60 Å away) move about 0.05 Å inwards. At a charge of 0, its nearest Hf (at first 2.51 Å away) moves about 0.2 Å outwards, and its 2 nearest Sn (at first 2.60 Å away) move about 0.25 Å inwards.", "No run was made at a negative charge, since the search stops where PBEsol shows no level of the defect's own for more electrons, so such a state isn't ruled out.", "The charge +1 is stable by only 0.11 eV, which is within this method's error, so it may not be stable at all."]}, "run_times": {"this_property": ["Our DFT code, r²SCAN single point, 2 runs (20 atoms): 7 s (20 k-points) and 30 s (84 k-points) on 4 vCPUs (AMD EPYC).", "Our DFT code, r²SCAN single point with band energies, 2 runs (20 atoms, 20 k-points): 11 s (bands at 20 k-points) and 14 s (bands at 92 k-points) on 16 vCPUs (AMD EPYC).", "Our DFT code, HSE06 single point with band energies (20 atoms, 32 k-points, bands at 4 k-points): 3.8 min on 32 vCPUs (AMD EPYC).", "Our DFT code, r²SCAN single point with band energies (20 atoms, 48 k-points, bands at 4 k-points): 32 s on 4 vCPUs (AMD EPYC).", "Our DFT code, r²SCAN DFPT Γ-point phonons, permittivity and Born charges with their ground state (20 atoms, 60 k-points, further k-points of its own for the field's response): 3.5 min on 16 vCPUs (AMD EPYC).", "pydefect, finite-size charge corrections, 10 runs: 2 to 3 s each on 4 vCPUs, summing to 22 s.", "Its runs, timed or not, include those on the perfect crystal, and the semilocal search for the defect's structures."]}}